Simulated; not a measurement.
{"formula": "Sc4Bi2PSe", "space_group": "P2/m", "property": "electric field gradients and quadrupole couplings", "method": {"name": "r²SCAN", "program": "dft", "known_error": "In our tests on 74 crystals, 83 quadrupole couplings of various elements lay typically 10% from the measured ones, and within 25% four times in five, though small ones can be far off."}, "notes": ["The gradients are for atoms at rest. Vzz is the tensor's principal value of largest size. A coupling is the size of eQVzz/h, for the isotope's tabulated quadrupole moment Q (Stone, IAEA, INDC(NDS)-0833, 2021, and for Bi arXiv:2503.19488). A site's number counts its element's sites in the structure's order. The gradients are calculated with harder PAW data than usual, which can change the gradients at elements other than Bi by about a tenth.", "Spin–orbit coupling is left out, which can move the gradients at and beside Bi. In our tests it moved some heavy elements' by next to nothing, and Bi's in Bi₂Se₃ by over half."], "caution": "Some of these results are doubtful; see the notes after them.", "values": {"sites": {"Sc1": {"Vzz_1e21_V_per_m2": 1.26, "asymmetry": 0.17, "isotope": "45Sc", "quadrupole_coupling_size_MHz": 6.71, "highest_NQR_line_MHz": 1.43}, "Sc2": {"Vzz_1e21_V_per_m2": -1.38, "asymmetry": 0.15, "isotope": "45Sc", "quadrupole_coupling_size_MHz": 7.35, "highest_NQR_line_MHz": 1.57}, "Bi1": {"Vzz_1e21_V_per_m2": -6.1, "asymmetry": 0.19, "Vzz_axis": "at 43° to its shortest bond (to Sc)", "isotope": "209Bi", "quadrupole_coupling_size_MHz": 62.2, "highest_NQR_line_MHz": 10.3}, "Bi2": {"Vzz_1e21_V_per_m2": -7.48, "asymmetry": 0.01, "Vzz_axis": "at 46° to its shortest bond (to Sc)", "isotope": "209Bi", "quadrupole_coupling_size_MHz": 76.4, "highest_NQR_line_MHz": 12.7}, "P": {"Vzz_1e21_V_per_m2": -0.56, "asymmetry": 0.01}, "Se": {"Vzz_1e21_V_per_m2": -3.15, "asymmetry": 0.08}}}, "structure": {"cell": {"a": 6.914, "b": 3.985, "c": 7.079, "beta": 108.92}, "sites": [["Sc", "2m", 0.2299, 0, 0.7178], ["Sc", "2n", 0.2474, 0.5, 0.2766], ["Bi", "1a", 0, 0, 0], ["Bi", "1e", 0.5, 0.5, 0], ["P", "1f", 0, 0.5, 0.5], ["Se", "1g", 0.5, 0, 0.5]], "relaxed_in": "r²SCAN", "starting_structure": "a calculated one from the Alexandria database"}, "ground_state": {"method": "r²SCAN", "program": "dft", "energy_above_hull_meV_per_atom": 80, "magnetic_order": "none"}, "notes_on_the_results": {"notes": ["At Bi2, a coarser mesh of k-points changes the gradient by 5%.", "By Löwdin's projections, Bi1's p orbital along the axis of Vzz holds 1.36 electrons, and the two across it 1.32 each on average; Bi2's p orbital along the axis of Vzz holds 1.38 electrons, and the two across it 1.32 each on average. These counts move charge from anions to cations, so they compare only between sites with like neighbours, and to about 0.03 electron. In our tests an imbalance of under 0.2 electron followed the gradient poorly.", "At Sc1, Sc2, P and Se, a coarser mesh of k-points may change the gradient by up to a quarter, or by 0.04 × 10²¹ V/m² where it is small."]}, "run_times": {"this_property": ["r²SCAN single point with electric field gradients, 2 runs (8 atoms, 800 eV cutoff): 39 s (1,008 k-points) and 70 s (2,112 k-points) on 16 vCPUs (AMD EPYC).", "r²SCAN single point (8 atoms, 480 k-points): 14 s on 16 vCPUs (AMD EPYC).", "Together these used 33 vCPU-minutes."]}}